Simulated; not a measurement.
{"formula": "Ba3Nb2O8", "space_group": "R-3m", "property": "infrared spectrum", "method": {"name": "r²SCAN, from the harmonic vibrations at Γ and the Born charges", "program": "dft", "known_error": "In our tests of r²SCAN on 200 measured infrared and Raman lines of 41 crystals, half of the frequencies were within 1.6% and nine in ten within 7%, soft ones worst, but no intensity was compared with a measurement."}, "notes": ["By symmetry, the optical modes are 5A1g + 6Eg, seen in Raman spectra alone; 5A2u + 6Eu, seen in infrared spectra alone; and A1u + A2g, seen in neither.", "The lines are at their harmonic, transverse frequencies, and a negative one is imaginary. Stability away from Γ wasn't calculated. Only some are described one by one, mostly the strongest. Intensities are areas, averaged over directions and for a mole of the formula as it's written. A relative one has the largest as 100, and is null where symmetry forbids the line. Brackets give the direction of the field that is absorbed. Only the main shares of the kinetic energy are given. A line with no motion named may still stretch bonds.", "The remaining notes are on the crystal's structure and ground state.", "In a wide-gap oxide of Ti, V, Nb, Ta, Mo or W, the gap in r²SCAN is typically 0 to 15% below the measured edge of absorption, by our tests."], "caution": "Some of these results are doubtful; see the notes after them.", "structure": {"cell": {"a": 6.062, "c": 21.362}, "sites": [["Ba", "3a", 0, 0, 0], ["Ba", "6c", 0, 0, 0.1993], ["Nb", "6c", 0, 0, 0.4056], ["O", "6c", 0, 0, 0.3196], ["O", "18h", 0.1663, 0.8337, 0.5655]], "relaxed_in": "r²SCAN", "starting_structure": "a measured one from the Crystallography Open Database"}, "values": {"infrared_active_lines": 11, "strongest_line_cm-1": null, "as_calculated_for_the_unstable_structure": {"strongest_line_cm-1": 715, "its_intensity_km_per_mol": 4392, "total_intensity_km_per_mol": 9179, "highest_polar_longitudinal_frequency_cm-1": 873, "lines": [{"frequency_cm-1": -47, "symmetry": "A2g", "relative_intensity": null, "raman_active": false, "kinetic_energy": "O 100%", "motion": "turns NbO₄ groups"}, {"frequency_cm-1": -23, "symmetry": "Eu (⊥ c)", "relative_intensity": 3, "raman_active": false, "kinetic_energy": "Ba 57%, O 42%"}, {"frequency_cm-1": 74, "symmetry": "Eu (⊥ c)", "relative_intensity": 16, "raman_active": false, "kinetic_energy": "Ba 56%, O 31%"}, {"frequency_cm-1": 148, "symmetry": "Eu (⊥ c)", "relative_intensity": 4, "raman_active": false, "kinetic_energy": "O 64%, Ba 28%", "motion": "turns NbO₄ groups"}, {"frequency_cm-1": 162, "symmetry": "A2u (∥ c)", "relative_intensity": 8, "raman_active": false, "kinetic_energy": "Ba 58%, Nb 29%"}, {"frequency_cm-1": 273, "symmetry": "Eu (⊥ c)", "relative_intensity": 5, "raman_active": false, "kinetic_energy": "O 68%, Nb 30%", "motion": "bends NbO₄ groups"}, {"frequency_cm-1": 300, "symmetry": "A2u (∥ c)", "relative_intensity": 13, "raman_active": false, "kinetic_energy": "O 83%, Nb 16%", "motion": "bends NbO₄ groups"}, {"frequency_cm-1": 715, "symmetry": "Eu (⊥ c)", "relative_intensity": 100, "raman_active": false, "kinetic_energy": "O 78%, Nb 22%", "motion": "stretches Nb–O antisymmetrically"}, {"frequency_cm-1": 746, "symmetry": "A2u (∥ c)", "relative_intensity": 55, "raman_active": false, "kinetic_energy": "O 82%, Nb 18%", "motion": "stretches Nb–O antisymmetrically"}, {"frequency_cm-1": 856, "symmetry": "A2u (∥ c)", "relative_intensity": 2, "raman_active": false, "kinetic_energy": "O 99%", "motion": "stretches Nb–O symmetrically"}], "all_absorbing_lines_cm-1": [-23, 74, 123, 148, 162, 273, 300, 315, 715, 746, 856], "their_relative_intensities": [3, 16, 2, 4, 8, 5, 13, 0, 100, 55, 2]}}, "ground_state": {"method": "r²SCAN", "program": "dft", "energy_above_hull_meV_per_atom": 24, "magnetic_order": "none"}, "notes_on_the_results": {"notes": ["No line or strength counts as a value, since the structure is unstable.", "The Born charges, as means over directions and each element's atoms, are 2.91 for Ba, 3.87 for Nb and −2.06 for O.", "An imaginary frequency means that in r²SCAN the crystal would distort along that vibration. Moving the atoms along the vibration at 47i cm⁻¹ would lower the space group to R-3."]}, "run_times": {"this_property": ["r²SCAN DFPT Γ-point phonons, permittivity and Born charges with their ground state (13 atoms, 50 k-points): 3.9 min on 16 vCPUs (AMD EPYC)."]}}